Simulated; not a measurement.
{"guest": "Ru", "face": "TaSi₂(10-12)", "about": "Ru in place of Ta, from the face inwards. That bears on whether it gathers at the face of a growing film of TaSi2, or is buried in it. The face was cut from the crystal with a = 4.80, c = 6.59 Å, with Si outermost.", "method": "Plane-wave PAW DFT in VASP 6.6.1, with its usual datasets at 450 eV. rev-vdW-DF2 made the structures, from the proposals of the learned potential PET-MAD. RPBE, BEEF-vdW and r²SCAN+rVV10 are single points on those, with all lengths scaled to each one's own lattice. The face is an ideal one, in a small cell with no other defect, and energies are electronic unless they say otherwise. The slab is Ta24Si52, 10.2 Å thick with its lowest 24 atoms held, in a cell of 1.02 nm² by 23.9 Å. Its k-mesh is 2×2 shifted for structures and 4×3 shifted for energies, which are extrapolated from a Gaussian smearing of 0.2 eV, and have a dipole correction. The slab's runs have no spin, and each state was tested for a magnet from one start in rev-vdW-DF2. As the clean slab relaxed, an atom moved by 0.37 Å from the ideal cut. Against rev-vdW-DF2's, lengths are +0.6% in RPBE, +0.0% in BEEF-vdW, -0.5% in r²SCAN+rVV10. The guest is counted from solid Ru, and the atom that it replaces from solid Ta, which needn't be in equilibrium with this compound.", "search": "One Ta atom was replaced in each of 4 of its planes. At each site, PET-MAD relaxed 32 starts up to 1.5 Å off the site, and DFT the lowest one or two that stayed within 2.4 Å of it and left the other atoms on theirs. Any structure in which whole planes of the film had slid was set aside, even if lower, since these values are for the unfaulted film. The guest may be lower between the atoms, on top of the face, or where a neighbour has filled the site, none of which is sought here, and nor is any barrier.", "known_errors": ["Our check against measurements, mostly quoted ones, had only lone atoms in pure metals, with no halogen and only two on a lattice site. It added the interstitials' zero-point energies. For the deepest H's energy against the enthalpy of solution in the bulk, in 14 cases (H), rev-vdW-DF2 was off by a mean 0.11 eV (24% of their mean size), and by 21% in the changes between them, which met our mark. The first figure is 42% in RPBE, 52% in BEEF-vdW and 23% in r²SCAN+rVV10. For the face's state against the deepest, beside the enthalpy of segregation, in 15 cases (C, S, Si and H), rev-vdW-DF2 was off by a mean 0.29 eV (23% of their mean size), and by 56% in the changes between them, which missed our mark. The first figure is 25% in RPBE, 25% in BEEF-vdW and 30% in r²SCAN+rVV10. Those on a lattice site were off by 0.70 eV (50%) and 0.75 eV (79%), against measurements that we had marked beforehand as weak.", "In random samples, the differences between a case's states and tops moved by a mean 0.01 eV (1% of their mean size) and at most 0.10 eV, in 174 cases, with two more k-points each way in rev-vdW-DF2. Lone atoms' formation energies then moved by a mean 0.01 eV (1% of their mean size) and at most 0.14 eV, in 171 cases. The Bader charges' grid wasn't tested.", "Our DFT code, a second code with its own datasets, differed on the energies between states and tops by a mean 0.02 eV (1% of their mean size) and at most 0.14 eV, in 122 cases, and in r²SCAN+rVV10 by a mean 0.02 eV (1% of their mean size) and at most 0.15 eV, in 122 cases. It didn't repeat the formation energies.", "On lattice sites, a larger slab moved those differences in rev-vdW-DF2 by a mean 0.11 eV (13% of their mean size) and at most 0.53 eV, in 18 cases, and the formation energies by a mean 0.09 eV (5% of their mean size) and at most 0.59 eV, in 20 cases.", "Between the atoms, a larger slab moved those differences in rev-vdW-DF2 by a mean 0.08 eV (4% of their mean size) and at most 0.37 eV, in 9 cases, and the formation energies by a mean 0.05 eV (4% of their mean size) and at most 0.20 eV, in 9 cases.", "With three times the starts, on the same potential, 1 of 119 states and 1 of 15 tops were new or over 0.05 eV lower."], "sites": [{"site_under_the_outermost_atoms_Å": 0.8, "the_guest_lies": "in the site", "formation_energy_eV": {"rev-vdW-DF2": -0.23, "RPBE": -0.27, "BEEF-vdW": -0.31, "r²SCAN+rVV10": -0.25, "range": "0.08 eV, 30% of their mean size", "signs": "agree"}, "energy_over_that_at_4.2_Å_eV": {"rev-vdW-DF2": -0.95, "RPBE": -0.91, "BEEF-vdW": -0.96, "r²SCAN+rVV10": -1.0, "range": "0.09 eV, 9% of their mean size", "signs": "agree"}, "in_rev-vdW-DF2": {"move_off_the_site_Å": 0.26, "height_over_the_clean_face's_outermost_atoms_Å": -1.03, "nearest_neighbours_Å": {"Si": [2.4, 2.47, 2.47, 2.56, 2.65, 2.67, 2.72, 2.73], "Ta": [3.01]}, "bader_charge_e": -0.74, "largest_move_of_a_film_atom_Å": 0.26, "it_and_its_neighbours_Å": "Ru 0.00 0.00 -1.03; Si -1.26 -0.78 -2.92; Si 0.46 2.24 -0.11; Si 1.12 -2.02 -1.90; Si -0.14 2.10 -2.49; Si 2.30 -0.88 -0.06; Si 2.39 1.12 -1.49; Si -2.36 -0.94 -0.04; Si -2.45 1.12 -1.47; Ta 1.17 0.27 -3.80"}}, {"site_under_the_outermost_atoms_Å": 1.2, "the_guest_lies": "in the site", "formation_energy_eV": {"rev-vdW-DF2": 0.07, "RPBE": 0.02, "BEEF-vdW": -0.01, "r²SCAN+rVV10": 0.11, "range": "0.12 eV, of values near zero", "signs": "too near zero to tell"}, "energy_over_that_at_4.2_Å_eV": {"rev-vdW-DF2": -0.65, "RPBE": -0.62, "BEEF-vdW": -0.66, "r²SCAN+rVV10": -0.64, "range": "0.04 eV, 6% of their mean size", "signs": "agree"}, "in_rev-vdW-DF2": {"move_off_the_site_Å": 0.24, "height_over_the_clean_face's_outermost_atoms_Å": -1.44, "nearest_neighbours_Å": {"Si": [2.43, 2.44, 2.56, 2.62, 2.63, 2.67, 2.68, 2.91], "Ta": [3.01]}, "bader_charge_e": -0.69, "largest_move_of_a_film_atom_Å": 0.11, "it_and_its_neighbours_Å": "Ru 0.00 0.00 -1.44; Si 1.35 -0.90 -3.26; Si -1.14 -1.94 -2.39; Si -2.31 0.98 -1.96; Si 0.07 2.17 -2.91; Si -2.21 -0.96 -0.40; Si 2.44 0.97 -1.91; Si -1.06 2.01 -0.02; Si 2.48 -1.07 -0.36; Ta -1.15 0.23 -4.21"}}, {"site_under_the_outermost_atoms_Å": 3.3, "the_guest_lies": "in the site", "formation_energy_eV": {"rev-vdW-DF2": 0.46, "RPBE": 0.37, "BEEF-vdW": 0.39, "r²SCAN+rVV10": 0.46, "range": "0.09 eV, 21% of their mean size", "signs": "agree"}, "energy_over_that_at_4.2_Å_eV": {"rev-vdW-DF2": -0.27, "RPBE": -0.28, "BEEF-vdW": -0.26, "r²SCAN+rVV10": -0.29, "range": "0.03 eV, 11% of their mean size", "signs": "agree"}, "in_rev-vdW-DF2": {"move_off_the_site_Å": 0.17, "height_over_the_clean_face's_outermost_atoms_Å": -3.45, "nearest_neighbours_Å": {"Si": [2.49, 2.54, 2.57, 2.58, 2.58, 2.65, 2.78, 2.78, 2.94], "Ta": [3.14]}, "bader_charge_e": -0.66, "largest_move_of_a_film_atom_Å": 0.27, "it_and_its_neighbours_Å": "Ru 0.00 0.00 -3.45; Si -1.15 -0.82 -5.50; Si 1.15 -1.99 -4.54; Si 0.06 0.21 -0.90; Si 0.00 2.32 -2.33; Si -0.02 2.07 -4.99; Si -2.33 1.05 -4.16; Si 2.31 -1.15 -2.44; Si 2.47 1.06 -4.16; Si -2.48 -1.20 -2.43; Ta 1.21 0.20 -6.34"}}, {"site_under_the_outermost_atoms_Å": 4.2, "the_guest_lies": "in the site", "formation_energy_eV": {"rev-vdW-DF2": 0.72, "RPBE": 0.65, "BEEF-vdW": 0.65, "r²SCAN+rVV10": 0.75, "range": "0.10 eV, 14% of their mean size", "signs": "agree"}, "in_rev-vdW-DF2": {"move_off_the_site_Å": 0.06, "height_over_the_clean_face's_outermost_atoms_Å": -4.19, "nearest_neighbours_Å": {"Si": [2.55, 2.58, 2.59, 2.6, 2.71, 2.72, 2.73, 2.79, 2.92, 2.94]}, "bader_charge_e": -0.57, "largest_move_of_a_film_atom_Å": 0.08, "it_and_its_neighbours_Å": "Ru 0.00 0.00 -4.19; Si 1.16 1.92 -2.97; Si -0.05 -2.46 -4.97; Si -1.15 0.71 -1.98; Si 0.09 -0.32 -6.77; Si 0.05 2.11 -5.88; Si 2.36 1.05 -5.03; Si -2.32 -1.14 -3.31; Si -2.43 1.08 -5.03; Si 2.52 -1.16 -3.27; Si 0.00 -2.25 -2.31"}}], "run_times": ["rev-vdW-DF2 single points on a crystal at several volumes in VASP, 3 runs (1 to 9 atoms): 370 to 716 s each on 16 vCPUs (AMD EPYC).", "RPBE single points on a crystal at several volumes in VASP, 3 runs (1 to 9 atoms): 25 to 119 s each on 16 vCPUs (AMD EPYC).", "BEEF-vdW single points on a crystal at several volumes in VASP, 3 runs (1 to 9 atoms): 384 to 758 s each on 16 vCPUs (AMD EPYC).", "r²SCAN+rVV10 single points on a crystal at several volumes in VASP, 3 runs (1 to 9 atoms): 97 to 454 s each on 16 vCPUs (AMD EPYC).", "a search with the learned potential PET-MAD, 5 runs (76 atoms): 62 to 81 s each on 16 vCPUs (AMD EPYC, Intel Xeon).", "rev-vdW-DF2 relaxation of a slab in VASP, with the learned potential PET-MAD choosing the steps, 7 runs (76 atoms): 451 to 749 s each on 16 vCPUs (AMD EPYC, Intel Xeon).", "rev-vdW-DF2 single point on a slab in VASP, with Bader's charges by critic2, 5 runs (76 atoms): 305 to 750 s each on 16 vCPUs (AMD EPYC).", "RPBE, BEEF-vdW and r²SCAN+rVV10 single points on a slab in VASP, 5 runs (76 atoms): 1,887 to 2,560 s each on 16 vCPUs (AMD EPYC, Intel Xeon).", "rev-vdW-DF2 test for spin in VASP, 5 runs (76 atoms): 762 to 1,062 s each on 16 vCPUs (AMD EPYC, Intel Xeon)."]}